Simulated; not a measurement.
{"formula": "Hf2PtAl3", "space_group": "R-3m", "property": "Bader charges", "method": {"name": "r²SCAN, with Bader's analysis of the density", "program": "our DFT code", "known_error": "In our tests on over 100 crystals, our DFT code's and VASP's mean charges of an element differed by 0.01 e in the median, and by about 0.3 e at most, in perchlorates, where our DFT code's match a calculation with all the electrons."}, "notes": ["A Bader charge is not an oxidation state: in a salt it's usually smaller, and in an alloy it also counts how the atoms share the space.", "Our own script averages the atoms' charges, and gives any maximum of the density on a bond between two like atoms of a non-metal or metalloid to those atoms.", "Electrons between the atoms, as in an electride, count as an atom's unless the density has a maximum there.", "The values leave out spin–orbit coupling."], "caution": "The crystal's structure or ground state is in some doubt; see the notes after the results.", "structure": {"cell": {"a": 5.267, "c": 12.598}, "sites": [["Hf", "6c", 0, 0, 0.3742], ["Pt", "3a", 0, 0, 0], ["Al", "9d", 0.5, 0, 0.5]], "relaxed_in": "r²SCAN", "starting_structure": "a calculated one, made by putting other elements into a structure from the Materials Project or the Crystallography Open Database and relaxing it with the learned potential PET-OMat"}, "values": {"mean_charges_e": {"Hf": 1.19, "Pt": -3.75, "Al": 0.46}, "mean_basin_volumes_Å3": {"Hf": 16.1, "Pt": 30.6, "Al": 12.7}}, "ground_state": {"method": "r²SCAN", "program": "our DFT code", "energy_above_hull_meV_per_atom": 9, "magnetic_order": "antiferromagnetic", "kind_of_order_is_decided_in_this_method": false}, "notes_on_the_results": {"notes": ["The remaining notes are on the crystal's structure and ground state.", "The crystal lies 9 meV per atom above another structure of this formula, one from our own calculations in space group Ama2.", "The magnetic order is undecided, since the lowest states are too close to rank with confidence. Only some starts reach its moments, and DFT often gives such a metal moments that the real one lacks, so this one's may not be real.", "Spin–orbit coupling takes the ground state's density of states at the Fermi level from 0.35 to 0.46 per eV per atom.", "Spin–orbit coupling takes the ground state's largest spin moment from 0.22 to 0.07 μB."]}, "run_times": {"this_property": ["Our DFT code, r²SCAN single point with Bader charges, 2 runs (12 atoms, 512 k-points, spin-polarised): 36 to 58 s each on 16 vCPUs."]}}